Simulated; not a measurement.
{"formula": "CuMn3Br8", "space_group": "C2/m", "property": "band gap", "method": {"name": "HSE06, without phonons or spin–orbit coupling", "program": "dft", "known_error": "In our tests on 44 magnetic insulators of 3d metals, HSE06 missed the measured gap, mostly an edge of absorption, by 0.7 eV on average, and was usually too wide."}, "notes": ["Whether the gap is direct is judged in the zone of the magnetic cell, which is twice as large as the crystal's primitive cell and folds its bands.", "HSE06 can hold up moments and open a false gap in a compound that is really a metal, as many with one d electron or a mixed valence are.", "The remaining notes are on the crystal's structure and ground state.", "r²SCAN binds monovalent Cu in halides too weakly against divalent Cu and the metal, by 0.3 to 0.5 eV for each Cu atom in our tests against measurement. So it makes the real CuCl, CuBr and CuI unstable, and halides with less Cu too stable.", "r²SCAN+U+rVV10 can choose the wrong magnetic order, or give one to a crystal that really has none."], "caution": "The crystal's structure or ground state is in some doubt; see the notes after the results.", "values": {"band_gap_eV": 1.36, "gap_type": "direct", "least_direct_gap_eV": 1.36, "sizes_of_the_largest_moments_within_atomic_spheres_μB": {"Mn": 4.55, "Cu": 0.61}}, "structure": {"cell": {"a": 13.078, "b": 7.724, "c": 7.702, "beta": 126.17}, "sites": [["Cu", "2a", 0, 0, 0], ["Mn", "2b", 0, 0.5, 0], ["Mn", "4e", 0.25, 0.25, 0], ["Br", "4i", 0.231, 0, 0.2319], ["Br", "4i", 0.2463, 0, 0.7545], ["Br", "8j", -0.0003, 0.2514, 0.7563]], "relaxed_in": "r²SCAN+U+rVV10 (U = 1.7 eV on Mn)", "starting_structure": "a calculated one from the Alexandria database"}, "ground_state": {"method": "r²SCAN+U+rVV10", "program": "dft", "energy_above_hull_meV_per_atom": 23, "band_gap_eV": 0.23, "magnetic_order": "antiferromagnetic"}, "notes_on_the_results": {"notes": ["The remaining notes are on the crystal's structure and ground state.", "In its magnetic order, a distortion shifts atoms by up to 0.01 Å, which is averaged out in the structure that is given."]}, "run_times": {"this_property": ["HSE06 single point with band energies (24 atoms, 12 k-points, bands at 6 k-points, spin-polarised): 66 s on 16 vCPUs (AMD EPYC).", "HSE06 single point with band energies (24 atoms, 12 k-points, bands at 5 k-points, spin-polarised): 81 s on 16 vCPUs (AMD EPYC).", "Together these used 39 vCPU-minutes."]}}